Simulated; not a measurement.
{"formula": "C12H13ClO4", "space_group": "P-1", "property": "Bader charges", "method": {"name": "r²SCAN+rVV10, with Bader's analysis of the density", "program": "our DFT code", "known_error": "In our tests on over 100 crystals, our DFT code's and VASP's mean charges of an element differed by 0.01 e in the median, and by about 0.3 e at most, in perchlorates, where our DFT code's match a calculation with all the electrons."}, "notes": ["Sites are numbered by element in the order of the structure's list, and are given only where an element's atoms differ by 0.05 e or more.", "A Bader charge is not an oxidation state: in a salt it's usually smaller, and in an alloy it also counts how the atoms share the space.", "Our own script averages the atoms' charges, and gives any maximum of the density on a bond between two like atoms of a non-metal or metalloid to those atoms.", "The remaining notes are on the crystal's structure and ground state.", "In a crystal of molecules, the gap in r²SCAN+rVV10 was typically 35 to 45% narrower than by G₀W₀ in our tests."], "structure": {"cell": {"a": 7.96, "b": 8.007, "c": 9.611, "alpha": 88.26, "beta": 83.85, "gamma": 67.91}, "sites": [["C", "2i", 0.0157, 0.3464, 0.3403], ["C", "2i", 0.0181, 0.7983, 0.5823], ["C", "2i", 0.0649, 0.6641, 0.2482], ["C", "2i", 0.0958, 0.3612, 0.7761], ["C", "2i", 0.1142, 0.522, 0.7348], ["C", "2i", 0.1757, 0.3769, 0.3612], ["C", "2i", 0.2019, 0.5322, 0.3143], ["C", "2i", 0.2423, 0.2211, 0.8425], ["C", "2i", 0.2424, 0.8472, 0.216], ["C", "2i", 0.2418, 0.6837, 0.8617], ["C", "2i", 0.3441, 0.0605, 0.7875], ["C", "2i", 0.4532, 0.2781, 0.4671], ["H", "2i", 0.0861, 0.1282, 0.4872], ["H", "2i", 0.1628, 0.6659, 0.9569], ["H", "2i", 0.1743, 0.8153, 0.8162], ["H", "2i", 0.2255, 0.9751, 0.1653], ["H", "2i", 0.2581, 0.856, 0.3267], ["H", "2i", 0.3246, 0.5527, 0.3314], ["H", "2i", 0.3179, 0.0262, 0.6859], ["H", "2i", 0.3617, 0.74, 0.1644], ["H", "2i", 0.3776, 0.6691, 0.8853], ["H", "2i", 0.4098, 0.3951, 0.5371], ["H", "2i", 0.4491, 0.9616, 0.842], ["H", "2i", 0.4683, 0.8426, 0.4786], ["H", "2i", 0.4629, 0.704, 0.6247], ["O", "2i", 0.0786, 0.8179, 0.2005], ["O", "2i", 0.1517, 0.8391, 0.5848], ["O", "2i", 0.2697, 0.5409, 0.7636], ["O", "2i", 0.2989, 0.2464, 0.4291], ["Cl", "2i", 0.2779, 0.278, 0.0099]], "relaxed_in": "r²SCAN+rVV10", "starting_structure": "a measured one from the Crystallography Open Database"}, "values": {"mean_charges_e": {"C": 0.34, "H": 0.07, "O": -1.17, "Cl": -0.28}, "charges_of_unlike_sites_e": {"C1": -0.02, "C2": 0.98, "C3": 0.58, "C4": 0.06, "C5": 0.58, "C6": 0.57, "C7": -0.01, "C8": 0.0, "C9": 0.42, "C10": 0.42, "C11": 0.04, "C12": 0.43, "H1": 0.09, "H2": 0.05, "H3": 0.08, "H4": 0.07, "H5": 0.07, "H6": 0.08, "H7": 0.1, "H8": 0.05, "H9": 0.04, "H10": 0.05, "H11": 0.08, "H12": 0.06, "H13": 0.07}, "mean_basin_volumes_Å3": {"C": 9.2, "H": 6.3, "O": 14.2, "Cl": 29.9}}, "ground_state": {"method": "r²SCAN+rVV10", "program": "our DFT code", "energy_above_hull_meV_per_atom": 295, "magnetic_order": "none"}, "notes_on_the_results": {"notes": ["The remaining notes are on the crystal's structure and ground state.", "Its volume ends 6% smaller than in the measured structure from which it began. The calculation leaves out thermal and zero-point expansion."]}, "run_times": {"this_property": ["Our DFT code, r²SCAN+rVV10 single point with Bader charges (60 atoms, 80 k-points): 37 s on 16 vCPUs (AMD EPYC)."]}}